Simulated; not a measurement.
{"formula": "CoP", "space_group": "Pnma", "property": "vacancy", "of": {"defect": "P vacancy", "charge": 0}, "method": {"name": "r²SCAN supercell, relaxed in a fixed cell", "program": "dft", "known_error": "In 25 pure metals the vacancy's energy was 0.3 eV from the measured one on average and up to 1.1 eV off; no alloy or metallic compound was checked, and of magnetic compounds only two oxides, whose O vacancies were 0.3 and 0.9 eV too high."}, "notes": ["It is in a ferromagnetic supercell of 64 atoms that repeats every 9.9 Å.", "In the compound the chemical potential of P is at most its element's, and wherever it is lower, the vacancy costs less by as much."], "caution": "The crystal's structure or ground state is in some doubt; see the notes after the results.", "structure": {"cell": {"a": 5.004, "b": 3.259, "c": 5.546}, "sites": [["Co", "4c", -0.0015, 0.25, 0.2014], ["P", "4c", 0.1923, 0.25, 0.581]], "relaxed_in": "r²SCAN", "starting_structure": "a measured one from the Crystallography Open Database"}, "values": {"formation_energy_with_its_atom_put_in_its_element_eV": 1.17, "the_same_with_no_atom_moved_eV": 1.97, "element_as": "black P (space group Cmce; measured enthalpies usually start from red P or else from white P, which lies higher)", "change_of_net_moment_muB": -3.8}, "ground_state": {"method": "r²SCAN", "program": "dft", "energy_above_hull_meV_per_atom": 0, "magnetic_order": "ferromagnetic"}, "notes_on_the_results": {"notes": ["Relaxing moves the nearest atoms: 6 Co by 0.11 Å outwards on average.", "A learned potential (PET-OMat) gave DFT its first guess, and found no other low minimum by pushing the atoms around this vacancy.", "The remaining notes are on the crystal's structure and ground state.", "Learned potentials relaxed some other structures of this formula and put them higher, and DFT didn't calculate them, so one may still be lower.", "DFT often gives a metal weak moments that the real one lacks, so this one's may not be real."]}, "run_times": {"this_property": ["The learned potential PET-OMat, relaxations of a supercell with a vacancy (63 atoms, 1 defect position): 24 s on 16 vCPUs (AMD EPYC).", "r²SCAN relaxation in a fixed cell, 2 runs (3×3×3 k-mesh, spin-polarised): 1.7 min (64 atoms, 4 steps) and 1.9 min (63 atoms, 5 steps) on 16 vCPUs (AMD EPYC).", "r²SCAN single point, 3 runs (spin-polarised): from 22 s (8 atoms, 1,728 k-points) to 6.5 min (63 atoms, 6×6×6 k-mesh) on 16 vCPUs (AMD EPYC), summing to 8.5 min.", "r²SCAN single point (8 atoms, 216 k-points, spin-polarised): 13 s on 4 vCPUs (AMD EPYC).", "Together these used 3.3 vCPU-hours.", "Its runs, timed or not, include those on the perfect crystal, but not any shared ones behind its element's energy."]}}